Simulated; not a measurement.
{"formula": "Na3AlSe3", "space_group": "P2_1/c", "property": "band gap", "method": {"name": "HSE06, without phonons or spin–orbit coupling, but for the values that name the coupling", "program": "dft", "known_error": "In our tests on 150 semiconductors to which it gave 1 to 4 eV, HSE06 missed the measured gap by 0.3 eV on average, and was up to about 1 eV too narrow in ionic ones."}, "notes": ["HSE06's band edges were sought on its k-mesh, at points where the ground state's bands lie at or near their edges, and where its own levels pointed to a narrower gap. So a place that symmetry doesn't fix is usually taken from those bands, and is only rough.", "Coordinates of k are in the reciprocal axes of the conventional cell."], "structure": {"cell": {"a": 7.42, "b": 7.12, "c": 14.982, "beta": 119.03}, "sites": [["Na", "4e", 0.0611, 0.0267, 0.2843], ["Na", "4e", 0.2735, 0.5068, 0.6108], ["Na", "4e", 0.3102, 0.0071, 0.5985], ["Al", "4e", 0.3357, 0.6392, 0.4185], ["Se", "4e", 0.0469, 0.7457, 0.9255], ["Se", "4e", 0.3442, 0.7364, 0.2711], ["Se", "4e", 0.3489, 0.2037, 0.9283]], "relaxed_in": "r²SCAN+rVV10", "starting_structure": "a measured one from the Crystallography Open Database"}, "values": {"band_gap_eV": 3.49, "gap_type": "indirect", "valence_top_at": "near k = (0.39, 0, −0.31)", "conduction_bottom_at": "Γ", "least_direct_gap_eV": 3.65, "least_direct_gap_at": "Γ", "band_gap_with_spin_orbit_eV": 3.47}, "ground_state": {"method": "r²SCAN+rVV10", "program": "dft", "energy_above_hull_meV_per_atom": 0, "band_gap_eV": 3.13, "magnetic_order": "none"}, "notes_on_the_results": {"notes": ["The gap with spin–orbit coupling is HSE06's, less the 0.02 eV that the coupling takes from the gap in r²SCAN on this structure."]}, "run_times": {"this_property": ["HSE06 single point with band energies (28 atoms, 8 k-points, bands at 6 k-points): 36 s on 16 vCPUs (AMD EPYC).", "r²SCAN single point (28 atoms, 18 k-points): 17 s on 4 vCPUs (AMD EPYC).", "r²SCAN single point (28 atoms, 60 k-points): 10 s on 16 vCPUs (AMD EPYC).", "r²SCAN single point with band energies, 2 runs (28 atoms, 18 k-points): 13 s (bands at 16 k-points) and 19 s (bands at 43 k-points) on 16 vCPUs (AMD EPYC).", "r²SCAN+SOC single point with band energies (28 atoms, 18 k-points, with a search for the band edges over many further k-points): 53 s on 16 vCPUs (Intel Xeon).", "Together these used 36 vCPU-minutes.", "Of these, the runs added for a study of the band edges with spin–orbit coupling (methods run: r²SCAN, r²SCAN+SOC) used 26 vCPU-minutes.", "A calculation may also rest on runs that weren't added for it."]}}